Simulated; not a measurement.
{"formula": "HfRh3Ga2", "space_group": "P-3m1", "property": "electric field gradients and quadrupole couplings", "method": {"name": "r²SCAN", "program": "dft", "known_error": "In our tests on 74 crystals, 83 quadrupole couplings of various elements lay typically 10% from the measured ones, and within 25% four times in five, though small ones can be far off."}, "notes": ["The gradients are for atoms at rest. Vzz is the tensor's principal value of largest size. A coupling is the size of eQVzz/h, for the isotope's tabulated quadrupole moment Q (Stone, IAEA, INDC(NDS)-0833, 2021). A site's number counts its element's sites in the structure's order.", "Spin–orbit coupling is left out, which can move the gradients at and beside Hf. In our tests it moved some heavy elements' by next to nothing, and Bi's in Bi₂Se₃ by over half."], "caution": "Some of these results are doubtful; see the notes after them.", "structure": {"cell": {"a": 4.368, "c": 10.702}, "sites": [["Hf", "2d", "1/3", "2/3", 0.1727], ["Rh", "2c", 0, 0, 0.264], ["Rh", "2d", "1/3", "2/3", 0.424], ["Rh", "2d", "1/3", "2/3", 0.9176], ["Ga", "1a", 0, 0, 0], ["Ga", "1b", 0, 0, 0.5], ["Ga", "2d", "1/3", "2/3", 0.666]], "relaxed_in": "r²SCAN", "starting_structure": "a calculated one from the Alexandria database"}, "values": {"sites": {"Hf": {"Vzz_1e21_V_per_m2": -2.4, "asymmetry": 0.0, "isotope": "177Hf", "quadrupole_coupling_size_MHz": 196, "highest_NQR_line_MHz": 41.9}, "Rh1": {"Vzz_1e21_V_per_m2": -0.26, "asymmetry": 0.0}, "Rh2": {"Vzz_1e21_V_per_m2": 3.46, "asymmetry": 0.0}, "Rh3": {"Vzz_1e21_V_per_m2": -0.34, "asymmetry": 0.0}, "Ga1": {"Vzz_1e21_V_per_m2": 3.22, "asymmetry": 0.0, "Vzz_axis": "along c (towards a neighbouring Rh)", "isotope": "69Ga", "quadrupole_coupling_size_MHz": 13.3, "highest_NQR_line_MHz": 6.66}, "Ga2": {"Vzz_1e21_V_per_m2": -2.8, "asymmetry": 0.0, "Vzz_axis": "along c (towards a neighbouring Rh)", "isotope": "69Ga", "quadrupole_coupling_size_MHz": 11.6, "highest_NQR_line_MHz": 5.79}, "Ga3": {"Vzz_1e21_V_per_m2": 0.11, "asymmetry": 0.0, "Vzz_axis": "along c (towards a neighbouring Rh)", "isotope": "69Ga", "quadrupole_coupling_size_MHz": 0.45, "highest_NQR_line_MHz": 0.225}}}, "ground_state": {"method": "r²SCAN", "program": "dft", "energy_above_hull_meV_per_atom": 33, "magnetic_order": "none"}, "notes_on_the_results": {"notes": ["At Ga3, a coarser mesh of k-points changes the gradient by 6%.", "By Löwdin's projections, Ga1's p orbital along the axis of Vzz holds 0.79 electrons, and the two across it 0.83 each on average; Ga2's p orbital along the axis of Vzz holds 0.75 electrons, and the two across it 0.73 each on average; Ga3's p orbital along the axis of Vzz holds 0.78 electrons, and the two across it 0.77 each on average. These counts move charge from anions to cations, so they compare only between sites with like neighbours, and to about 0.03 electron. In our tests an imbalance of under 0.2 electron followed the gradient poorly.", "At Hf, Rh1, Rh2 and Rh3, a coarser mesh of k-points may change the gradient by up to a quarter, or by 0.04 × 10²¹ V/m² where it is small."]}, "run_times": {"this_property": ["r²SCAN single point with electric field gradients (12 atoms, 1,125 k-points): 17 s on 16 vCPUs (AMD EPYC).", "r²SCAN single point with electric field gradients (12 atoms, 605 k-points): 28 s on 4 vCPUs (AMD EPYC).", "r²SCAN single point (12 atoms, 605 k-points): 41 s on 4 vCPUs (AMD EPYC).", "Together these used 9.1 vCPU-minutes."]}}